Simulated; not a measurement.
{"formula": "LaNbNi2Sn2", "space_group": "Pmn2_1", "property": "electric field gradients and quadrupole couplings", "method": {"name": "r²SCAN", "program": "our DFT code", "known_error": "In our tests on 74 crystals, 83 quadrupole couplings of various elements lay typically 10% from the measured ones, and within 25% four times in five, though small ones can be far off."}, "notes": ["The gradients are for atoms at rest. Vzz is the tensor's principal value of largest size. A coupling is the size of eQVzz/h, for the isotope's tabulated quadrupole moment Q (Stone, IAEA, INDC(NDS)-0833, 2021). A site's number counts its element's sites in the structure's order.", "Spin–orbit coupling is left out, which can move the gradients at and beside Sn. In our tests it moved some heavy elements' by next to nothing, and Bi's in Bi₂Se₃ by over half.", "The remaining notes are on the crystal's structure and ground state.", "In an intermetallic compound, boride, carbide or silicide of a transition metal, the gap in r²SCAN can be too wide as well as too narrow."], "caution": "Some of these results are doubtful; see the notes after them.", "structure": {"cell": {"a": 4.368, "b": 9.066, "c": 6.343}, "sites": [["La", "2a", 0, 0.1169, 0], ["Nb", "2a", 0, 0.6178, 0.0029], ["Ni", "2a", 0, 0.3944, 0.2609], ["Ni", "2a", 0, 0.831, 0.2246], ["Sn", "2a", 0, 0.1569, 0.497], ["Sn", "2a", 0, 0.6123, 0.5137]], "relaxed_in": "r²SCAN", "starting_structure": "a calculated one from the Open Quantum Materials Database"}, "values": {"sites": {"La": {"Vzz_1e21_V_per_m2": -4.55, "asymmetry": 0.05, "isotope": "139La", "quadrupole_coupling_size_MHz": 22.7, "highest_NQR_line_MHz": 4.86}, "Nb": {"Vzz_1e21_V_per_m2": 3.79, "asymmetry": 0.3, "Vzz_axis": "at 50° to its shortest bond (to Ni)", "isotope": "93Nb", "quadrupole_coupling_size_MHz": 29.3, "highest_NQR_line_MHz": 4.85}, "Ni1": {"Vzz_1e21_V_per_m2": -2.71, "asymmetry": 0.04, "isotope": "61Ni", "quadrupole_coupling_size_MHz": 10.6, "highest_NQR_line_MHz": 5.3}, "Ni2": {"Vzz_1e21_V_per_m2": 8.74, "asymmetry": 0.07, "isotope": "61Ni", "quadrupole_coupling_size_MHz": 34.2, "highest_NQR_line_MHz": 17.1}, "Sn1": {"Vzz_1e21_V_per_m2": 5.34, "asymmetry": 0.02}, "Sn2": {"Vzz_1e21_V_per_m2": 3.95, "asymmetry": 0.98}}}, "ground_state": {"method": "r²SCAN", "program": "our DFT code", "energy_above_hull_meV_per_atom": 52, "magnetic_order": "none"}, "notes_on_the_results": {"notes": ["By Löwdin's projections, Nb's d orbitals hold 4.28 electrons, and dxy + dx²−y² − (dxz + dyz)/2 − dz² is +0.07, with z along the axis of Vzz. These counts move charge from anions to cations, so they compare only between sites with like neighbours, and to about 0.03 electron. A positive imbalance makes Vzz more positive, but uneven p orbitals, which aren't counted, often outweigh it.", "The gradient at Ni1 and Ni2 is less sure than the known error says. In our repeats of gradients over 0.3 × 10²¹ V/m² that passed our other checks, our DFT code's and VASP's sizes differed by over a quarter at 17 of 48 sites of Ni and 12 of 44 of Ir, against 4% of all others.", "Where the asymmetry is near 1, Vzz's sign and axis say little."]}, "run_times": {"this_property": ["Our DFT code, r²SCAN single point with electric field gradients (12 atoms, 144 k-points): 62 s on 4 vCPUs (Intel Xeon).", "Our DFT code, r²SCAN single point (12 atoms, 144 k-points): 88 s on 4 vCPUs (Intel Xeon).", "Together these used 10 vCPU-minutes."]}}